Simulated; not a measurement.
{"formula": "NaAlO2", "space_group": "Pna2_1", "property": "second-order optical susceptibility", "method": {"name": "r²SCAN perturbation theory to third order, for the electrons at low frequency with the ions held", "program": "The DFT code for the response for the crystal's structure, with our own scripts for the figures over directions", "known_error": "In our tests on 17 crystals with gaps over 1.5 eV in r²SCAN, a main entry was typically 15% from the one measured with infrared light and at worst 3 times it, in NaNO₂, and small entries were far rougher."}, "notes": ["The response has local fields but no excitons, and keeps r²SCAN's own gap, which is about 4.7 eV on its k-mesh, though a mesh can miss the band edges.", "d is half of χ⁽²⁾, in Voigt's notation with x, y and z along a, b and c. Symmetry, and Kleinman's at low frequency, gives the entries that aren't listed, and all change sign in the inverted crystal.", "A powder's d is Kurtz and Perry's root mean square over orientations, which ignores phase matching. The largest d is a size, without its sign.", "Miller's ratio is the powder's d over the cube of the mean linear susceptibility.", "The remaining notes are on the crystal's structure and ground state.", "The gap in r²SCAN is typically 20 to 30% too narrow, by our tests."], "values": {"powder_d_pm_per_V": 0.23, "largest_d_with_pump_and_harmonic_polarised_alike_pm_per_V": 0.51, "light_polarised_for_that_d": "along c", "d_pm_per_V": {"d33": -0.51, "d31": 0.2, "d32": 0.15}, "refractive_indices_for_light_polarised": {"along a": 1.591, "along b": 1.576, "along c": 1.588}, "miller_ratio_pm_per_V": 0.068}, "measured": ["Measured: refractive index 1.566 (at 589 nm)."], "structure": {"cell": {"a": 5.388, "b": 7.007, "c": 5.202}, "sites": [["Na", "4a", 0.0674, 0.1227, 0], ["Al", "4a", 0.0621, 0.6259, 0.0174], ["O", "4a", 0.0333, 0.5785, 0.3487], ["O", "4a", 0.1229, 0.1728, 0.4454]], "relaxed_in": "r²SCAN", "starting_structure": "a calculated one from the Materials Project"}, "ground_state": {"method": "r²SCAN", "program": "dft", "energy_above_hull_meV_per_atom": 0, "magnetic_order": "none"}, "notes_on_the_results": {"notes": ["The structure was relaxed with older ones."]}, "run_times": {"this_property": ["r²SCAN DFPT Raman tensors and χ⁽²⁾ with their ground state (16 atoms, 3×3×3 k-mesh, further k-points of its own for the field's response): 38 s on 16 vCPUs (Intel Xeon)."]}}